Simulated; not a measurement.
{"formula": "SnNb3(PO4)6", "space_group": "R3", "property": "band gap and magnetic moments under pressure", "method": {"name": "r²SCAN, from cells of slightly less and more volume with the shape and atoms relaxed, at 0 K", "program": "dft", "known_error": "In our tests of r²SCAN on nine mostly stiff crystals without moments, the gap's dE/d ln V was on average 1.0 eV from the measured one and its dE/dP 7 meV per GPa, though a soft crystal's error per GPa can be many times that, and those tests say nothing of a magnet's slopes."}, "notes": ["The slopes leave out spin–orbit coupling, which can change them.", "The remaining notes are on the crystal's structure and ground state.", "r²SCAN can choose the wrong magnetic order, or give one to a crystal that really has none."], "caution": "The crystal's structure or ground state is in some doubt; see the notes after the results.", "values": {"gap_slope_with_pressure_meV_per_GPa": 19.2, "gap_slope_with_log_volume_eV": -1.19, "least_direct_gap_slope_with_log_volume_eV": -1.09, "log_moment_slope_with_log_volume": null, "hydrostatic_bulk_modulus_GPa": 62.0}, "structure": {"cell": {"a": 8.706, "c": 22.192}, "sites": [["Sn", "3a", 0, 0, -0.0005], ["Nb", "3a", 0, 0, 0.216], ["Nb", "3a", 0, 0, 0.4991], ["Nb", "3a", 0, 0, 0.7143], ["P", "9b", 0.0049, 0.2839, 0.1056], ["P", "9b", 0.0022, 0.7153, 0.6076], ["O", "9b", 0.0101, 0.8211, 0.5512], ["O", "9b", 0.0092, 0.819, 0.2651], ["O", "9b", 0.0484, 0.2138, 0.7636], ["O", "9b", 0.0589, 0.2152, 0.0513], ["O", "9b", 0.1546, 0.4757, 0.1162], ["O", "9b", 0.158, 0.4789, 0.8291], ["O", "9b", 0.1637, 0.707, 0.3297], ["O", "9b", 0.1773, 0.7184, 0.6123]], "relaxed_in": "r²SCAN", "starting_structure": "a guess, made by putting other elements into another crystal's structure, and relaxing or resizing it with learned potentials"}, "ground_state": {"method": "r²SCAN", "program": "dft", "energy_above_hull_meV_per_atom": 0, "band_gap_eV": 0.17, "band_gap_with_spin_orbit_eV": 0.17, "magnetic_order": "ferromagnetic"}, "notes_on_the_results": {"notes": ["With 1% less and more volume (steps of 0.01 in ln V), and the shape and atoms relaxed, in the same magnetic order, the pressure changes by +0.60 and −0.64 GPa, which is a bulk modulus of 62.0 GPa. Each 1% of volume changes a by 0.15% and c by 0.70%.", "The r²SCAN gap changes by +12 meV when squeezed and by −11 meV when stretched, so dE/d ln V is −1.19 eV and dE/dP is 19.2 meV per GPa.", "The least direct gap changes by +11 meV when squeezed and by −10 meV when stretched, so its dE/d ln V is −1.09 eV and its dE/dP is 17.6 meV per GPa.", "The moments are too weak for a slope, at 0.033 μB per atom. From the squeezed cell to the stretched one, the integral of the spin density's size is 0.033, 0.033 and 0.033 μB per atom.", "The remaining notes are on the crystal's structure and ground state.", "Without a U, the gap in r²SCAN of a compound with moments on an open d shell can be several times too narrow."]}, "run_times": {"this_property": ["r²SCAN relaxation in a fixed cell, 7 runs (34 atoms, 98 k-points, spin-polarised): from 31 s (2 steps) to 2.6 min (9 steps) on 16 vCPUs, summing to 10 min.", "r²SCAN single point with band energies, 3 runs (34 atoms, 98 k-points, spin-polarised): from 65 s to 1.7 min (both of those: bands at 45 k-points) on 16 vCPUs (Intel Xeon), summing to 4.5 min.", "Together these used 4.0 vCPU-hours."]}}